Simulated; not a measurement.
{"formula": "PbSbO2At", "space_group": "Cmcm", "property": "spin–orbit splittings at the band edges", "method": {"name": "r²SCAN with spin–orbit coupling", "program": "dft", "known_error": "In our tests on 11 semiconductors with no atom heavier than tellurium, r²SCAN's split-off energies were typically 5% under the measured ones (in Carrier and Wei, arXiv:cond-mat/0403409), while its gaps are usually too narrow, and its spin splittings have had only one test against measurement (Sakano et al., arXiv:1205.3005)."}, "notes": ["The bands, and so the gap, were made self-consistent with spin–orbit coupling, with no atom moved.", "The crystal has an inversion, which with time reversal keeps every level twofold, so no band's spins are split.", "Coordinates of k are in the reciprocal axes of the conventional cell.", "The remaining notes are on the crystal's structure and ground state.", "Nearly all the compounds of At from which the hull is built are copies of like elements' compounds, so a missing competing phase is likelier than usual.", "Spin–orbit coupling, left out unless a result names it, is strong in At. In our r²SCAN tests it raised four astatides' formation energies by 0.2 eV per At atom, lowered KAtF₄'s by as much, and narrowed the astatides' gaps by up to 0.9 eV.", "The gap in r²SCAN is typically 20 to 30% too narrow, by our tests.", "With spin–orbit coupling a gap in r²SCAN is usually too narrow, so it needn't be nearer the real one than the gap without."], "values": {"r²SCAN_gap_without_the_coupling_eV": 1.75, "r²SCAN_gap_with_the_coupling_eV": 1.25, "valence_top_at": "near k = (0.51, 0.01, 0.5)", "conduction_bottom_at": "near k = (0.04, 0, 0)", "valence_spin_splitting_meV": 0, "valence_spin_splitting_coefficient_α_eV_Å": 0, "conduction_spin_splitting_meV": 0, "conduction_spin_splitting_coefficient_α_eV_Å": 0}, "structure": {"cell": {"a": 5.856, "b": 14.081, "c": 5.586}, "sites": [["Pb", "4c", 0, 0.0982, 0.25], ["Sb", "4c", 0, 0.4325, 0.25], ["O", "8e", 0.2805, 0, 0], ["At", "4c", 0, 0.757, 0.25]], "relaxed_in": "r²SCAN", "starting_structure": "a guess, made by putting other elements into another crystal's structure, with its cell estimated from like compounds, by learned potentials and a fit to DFT's volumes"}, "ground_state": {"method": "r²SCAN", "program": "dft", "energy_above_hull_meV_per_atom": 0, "magnetic_order": "none"}, "notes_on_the_results": {"notes": ["Without the coupling, neither edge is a threefold level that lies clear of the other bands, so no split-off energy is given."]}, "run_times": {"this_property": ["r²SCAN+SOC single point with band energies (10 atoms, 48 k-points, with a search for the band edges over many further k-points): 2.2 min on 16 vCPUs (AMD EPYC)."]}}